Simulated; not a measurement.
{"material": "Yb₃Si₅ on GaAs(110)", "family": "semiconductors under one contact", "design": {"semiconductor": "GaAs", "face": "(110)", "contact": "Yb3Si5"}, "name": "Yb₃Si₅ on GaAs(110)", "semiconductor": "GaAs", "semiconductor_face": "(110)", "contact": "Yb3Si5", "contact_structure": "AlB₂ type with ordered vacancies", "contact_space_group": "P-62m", "spin": "none, so any magnetic order is left out", "terminating_element": null, "segregated_element": null, "method": "Periodic cells of alternating semiconductor and contact, each with two interfaces and its own orientation of the contact, which takes the strain. The learned potential PET-MAD chose each cell's endings and arrangement. Our DFT code then relaxed all but the semiconductor's middle in r²SCAN (PAW, 480 eV). A barrier joins r²SCAN's Fermi level to the bulk's HSE06 band edges through the electrostatic potential in that middle, with spin–orbit coupling in the valence edge. It and the interface energy are means of the cell's two interfaces. The interface energy is against the bulk semiconductor and the strained contact, whose strain energy is the learned potential's, at the chemical potentials given, which are in the middle of any range that is left free, and against the pure element for any added atoms. That with no reservoir has each cell at the potentials that favour it least, of those that the two crystals allow. A relaxation has settled once its forces are under 0.12 eV/Å and the next step promises under 0.03 eV, or once they are under 0.35 eV/Å and two steps have gained under 0.03 eV.", "check_against_measurements": {"summary": "The calculated electron barriers were compared with 84 published values, for cleanly laid metals and a few silicides on 16 semiconductors, and their difference between two semiconductors under one contact was 0.42 eV off (root mean square), or 0.38 eV without two partly finished cases. Diamond, SiC, GaN and ZnO were then set aside, as their barriers had been 0.6 to 1.2 eV off in separate checks of changing the contact, and on the other eleven it was 0.30 eV off, against 0.58 eV for predicting none, with barriers that were 0.16 eV too low on average, and nearly 0.4 eV on ZnS, ZnTe and CdTe. The difference between two contacts on one III–V crystal was worse than predicting none, and so was that between two nitrides or other such compounds on Si or Ge. On Ge, counting a later comparison, six of the seven contacts that were calculated under 0.35 eV measure 0.49 to 0.60. The ordered alloys, InAs, GaSb, AlSb, AlP, BP, BAs, BeTe, CdSe, the polar faces of CdS, compound contacts on any of these but Si and Ge, hole barriers, interface energies and the effect of changing the face are unchecked.", "properties": {"electron barrier": {"bar": "missed, with an error in a change of 0.42 eV, against a bar of 0.40 and 1.50 for predicting no change, once two partly finished cases are counted", "least_change_taken_as_resolved": "0.45 eV"}}, "failed": {"a barrier's change between two contacts on one III–V crystal": "an error in a change of 0.22 eV, against a bar of 0.40 and 0.17 for predicting no change", "a barrier's change between two nitrides or other such compounds on Si or Ge": "an error in a change of 0.36 eV, against a bar of 0.40 and 0.26 for predicting no change"}}, "notes": ["arsenic's chemical potential is against its layers as r²SCAN relaxed them, which lie much further apart than in grey arsenic", "every interface is clean and at 0 K; the search lets the outer 3 to 4 Å of each crystal mix, which for a reactive metal can take up most or all of the contact, as that may be only 11 Å thick", "the search is short and can miss the lowest arrangement, and the barriers have no image lowering or band bending", "the k-mesh is shifted to leave out the zone's centre, so states at a band's very edge aren't sampled; a negative barrier means that the Fermi level lies in the band, and its size is rough", "VASP supplied the band edges' small steps from the k-mesh to the true extrema, and the spin–orbit shift"], "caution": "Some of these results are doubtful; see the notes after them.", "electron_barrier_eV": 0.49, "hole_barrier_eV": 0.73, "hse06_band_gap_eV": 1.23, "interface_energy_J_per_m2": 0.08, "interface_energy_with_no_reservoir_J_per_m2": 0.76, "values_are": "means over the cells", "cells_without_a_result": 0, "barrier_standard_error_eV": 0.14, "barrier_standard_error_is": "from the 0.14 eV by which such a contact's cells usually scatter", "chemical_potentials_against_the_elements_eV": {"Ga": -0.45, "As": -0.45, "Yb": -0.79, "Si": -0.47}, "cells": [{"contact_face": "(11-20)", "contact_strains_percent": [-1.7, -2.6], "area_angstrom2": 90.9, "formula": "As57Ga52Si32Yb26", "electron_barrier_eV": 0.49, "hole_barrier_eV": 0.73, "interface_energy_J_per_m2": 0.08, "k_mesh": [4, 2, 1], "largest_force_eV_per_angstrom": 0.064, "relaxation_settled": true, "thickest_mixed_layer_angstrom": 2.2, "contact_atoms": 58, "contact_atoms_over_3.6_angstrom_from_the_semiconductors": 36, "structure_from_the_learned_potential": {"lattice_angstrom": [[8.019, 0.0, 0.0], [0.0, 11.341, 0.0], [0.244, 5.11, 41.193]], "species": ["Si", "Si", "Si", "Si", "Si", "Si", "Si", "Si", "Si", "Si", "Yb", "Yb", "Yb", "Yb", "Yb", "Yb", "As", "As", "As", "As", "Ga", "Yb", "As", "As", "Ga", "As", "As", "Ga", "Ga", "Ga", "Ga", "Ga", "As", "Ga", "Ga", "As", "As", "As", "Ga", "As", "Ga", "As", "Ga", "As", "Ga", "As", "Ga", "As", "Ga", "As", "Ga", "As", "Ga", "As", "Ga", "As", "Ga", "As", "Ga", "As", "Ga", "As", "Ga", "As", "Ga", "As", "Ga", "As", "Ga", "As", "Ga", "As", "Ga", "As", "Ga", "As", "Ga", "As", "Ga", "As", "Ga", "As", "Ga", "As", "Ga", "As", "Ga", "As", "Ga", "As", "Ga", "As", "Ga", "As", "As", "As", "As", "As", "Ga", "Ga", "Ga", "Ga", "Ga", "Ga", "As", "Ga", "Ga", "As", "As", "As", "As", "Ga", "As", "Ga", "As", "Ga", "Ga", "As", "Yb", "Ga", "As", "Ga", "As", "As", "As", "Ga", "Si", "Si", "As", "Yb", "Yb", "Yb", "Yb", "Yb", "Yb", "Si", "Si", "Si", "Si", "Si", "Si", "Si", "Si", "Si", "Si", "Yb", "Yb", "Yb", "Yb", "Yb", "Yb", "Si", "Si", "Si", "Si", "Si", "Si", "Si", "Si", "Si", "Si", "Yb", "Yb", "Yb", "Yb", "Yb", "Yb"], "cartesian_positions_angstrom": [[8.015, 3.964, -16.269], [4.008, 3.95, -16.32], [4.005, 11.468, -15.882], [8.015, 11.476, -15.884], [8.017, 7.485, -15.635], [4.004, 7.438, -15.384], [8.015, 9.593, -14.57], [4.001, 9.599, -14.529], [4.005, 2.16, -14.789], [8.015, 2.157, -14.706], [2.015, 4.424, -14.176], [5.996, 4.422, -14.172], [2.007, 11.675, -13.29], [6.001, 11.671, -13.294], [5.979, 7.736, -12.882], [2.029, 7.735, -12.879], [8.014, 5.637, -12.515], [8.014, 9.752, -12.126], [4.003, 9.759, -12.09], [4.003, 5.049, -12.159], [4.016, 2.591, -12.174], [0.001, 3.118, -11.213], [5.944, 1.384, -10.186], [2.084, 1.387, -10.186], [0.006, 11.261, -10.068], [5.935, 7.292, -9.952], [2.084, 7.292, -9.95], [4.014, 11.211, -10.041], [8.018, 6.106, -10.007], [4.009, 5.816, -9.831], [6.02, 2.792, -8.067], [2.002, 2.796, -8.065], [0.001, 4.254, -8.183], [6.016, 8.546, -7.957], [2.007, 8.547, -7.957], [8.022, 9.937, -8.001], [4.012, 4.202, -8.012], [4.012, 9.932, -7.97], [0.0, 0.0, -6.015], [6.015, 7.088, -6.015], [0.0, 5.671, -6.015], [6.015, 1.418, -6.015], [4.01, 0.0, -6.015], [2.005, 7.088, -6.015], [4.01, 5.671, -6.015], [2.005, 1.418, -6.015], [2.005, 2.835, -4.01], [0.0, 9.924, -4.01], [2.005, 8.506, -4.01], [0.0, 4.253, -4.01], [6.015, 2.835, -4.01], [4.01, 9.924, -4.01], [6.015, 8.506, -4.01], [4.01, 4.253, -4.01], [4.01, 5.671, -2.005], [2.005, 1.418, -2.005], [4.01, 11.341, -2.005], [2.005, 7.088, -2.005], [8.019, 5.671, -2.005], [6.015, 1.418, -2.005], [8.019, 11.341, -2.005], [6.015, 7.088, -2.005], [6.015, 8.506, 0.0], [4.01, 4.253, 0.0], [6.015, 2.835, 0.0], [4.01, 9.924, 0.0], [2.005, 8.506, 0.0], [0.0, 4.253, 0.0], [2.005, 2.835, 0.0], [0.0, 9.924, 0.0], [0.0, 0.0, 2.005], [6.015, 7.088, 2.005], [0.0, 5.671, 2.005], [6.015, 1.418, 2.005], [4.01, 0.0, 2.005], [2.005, 7.088, 2.005], [4.01, 5.671, 2.005], [2.005, 1.418, 2.005], [2.005, 2.835, 4.01], [0.0, 9.924, 4.01], [2.005, 8.506, 4.01], [0.0, 4.253, 4.01], [6.015, 2.835, 4.01], [4.01, 9.924, 4.01], [6.015, 8.506, 4.01], [4.01, 4.253, 4.01], [4.01, 5.671, 6.015], [2.005, 1.418, 6.015], [4.01, 0.0, 6.015], [2.005, 7.088, 6.015], [0.0, 5.671, 6.015], [6.015, 1.418, 6.015], [0.0, 0.0, 6.015], [6.015, 7.088, 6.015], [0.006, 9.888, 7.998], [4.006, 9.878, 8.005], [4.027, 4.283, 8.02], [7.994, 4.272, 8.038], [2.009, 2.899, 7.987], [5.998, 2.842, 8.011], [2.008, 8.464, 8.028], [6.017, 8.468, 8.06], [0.015, 11.451, 9.853], [3.947, 11.351, 9.933], [2.014, 1.469, 9.966], [0.03, 5.613, 10.099], [4.015, 5.55, 10.116], [5.975, 1.385, 9.988], [2.03, 7.019, 10.047], [6.018, 7.074, 10.208], [0.08, 10.113, 11.842], [6.0, 8.939, 11.938], [3.851, 10.024, 11.987], [1.899, 8.47, 11.994], [0.038, 4.101, 12.087], [5.978, 2.712, 12.034], [2.062, 2.721, 12.074], [3.983, 4.193, 12.164], [6.035, 5.915, 13.203], [0.137, 11.339, 13.943], [0.91, 7.262, 13.943], [4.023, 11.369, 14.048], [6.102, 1.402, 14.221], [2.048, 1.517, 14.282], [5.982, 8.547, 14.438], [0.642, 4.773, 14.663], [0.193, 9.133, 15.282], [3.968, 9.247, 15.445], [4.255, 5.053, 15.605], [2.265, 7.066, 16.598], [6.366, 3.277, 16.664], [6.199, 11.007, 16.641], [2.155, 11.076, 16.714], [2.271, 3.242, 16.791], [6.248, 7.021, 16.812], [0.232, 9.076, 17.788], [4.244, 9.136, 17.845], [0.288, 5.196, 17.895], [4.275, 5.162, 17.985], [0.202, 11.147, 18.943], [4.235, 11.191, 18.971], [4.222, 7.172, 19.094], [0.275, 7.157, 19.098], [4.281, 3.154, 19.099], [0.251, 3.218, 19.136], [2.239, 5.187, 20.241], [6.285, 5.203, 20.235], [2.226, 9.083, 20.217], [6.268, 9.057, 20.214], [2.221, 1.537, 20.425], [6.283, 1.538, 20.422], [4.255, 10.95, 21.375], [0.234, 10.956, 21.442], [4.252, 6.95, 21.453], [0.254, 6.976, 21.47], [4.265, 3.548, 21.576], [0.246, 3.581, 21.682], [4.255, 1.515, 22.698], [0.24, 1.536, 22.809], [4.245, 8.971, 22.552], [0.235, 8.968, 22.603], [2.269, 10.987, 23.836], [6.229, 10.987, 23.839], [2.284, 3.288, 24.149], [6.218, 3.287, 24.154], [2.236, 6.984, 23.854], [6.265, 6.98, 23.849]]}, "structure_relaxed_in_r2scan": {"lattice_angstrom": [[8.019, 0.0, 0.0], [0.0, 11.341, 0.0], [0.256, 5.137, 40.336]], "species": ["Si", "Si", "Si", "Si", "Si", "Si", "Si", "Si", "Si", "Si", "Yb", "Yb", "Yb", "Yb", "Yb", "Yb", "As", "As", "As", "As", "Ga", "Yb", "As", "As", "Ga", "As", "As", "Ga", "Ga", "Ga", "Ga", "Ga", "As", "Ga", "Ga", "As", "As", "As", "Ga", "As", "Ga", "As", "Ga", "As", "Ga", "As", "Ga", "As", "Ga", "As", "Ga", "As", "Ga", "As", "Ga", "As", "Ga", "As", "Ga", "As", "Ga", "As", "Ga", "As", "Ga", "As", "Ga", "As", "Ga", "As", "Ga", "As", "Ga", "As", "Ga", "As", "Ga", "As", "Ga", "As", "Ga", "As", "Ga", "As", "Ga", "As", "Ga", "As", "Ga", "As", "Ga", "As", "Ga", "As", "As", "As", "As", "As", "Ga", "Ga", "Ga", "Ga", "Ga", "Ga", "As", "Ga", "Ga", "As", "As", "As", "As", "Ga", "As", "Ga", "As", "Ga", "Ga", "As", "Yb", "Ga", "As", "Ga", "As", "As", "As", "Ga", "Si", "Si", "As", "Yb", "Yb", "Yb", "Yb", "Yb", "Yb", "Si", "Si", "Si", "Si", "Si", "Si", "Si", "Si", "Si", "Si", "Yb", "Yb", "Yb", "Yb", "Yb", "Yb", "Si", "Si", "Si", "Si", "Si", "Si", "Si", "Si", "Si", "Si", "Yb", "Yb", "Yb", "Yb", "Yb", "Yb"], "cartesian_positions_angstrom": [[8.011, 4.043, -15.804], [4.003, 4.083, -15.847], [4.005, 11.534, -15.877], [8.016, 11.605, -15.778], [8.018, 7.486, -15.458], [4.003, 7.413, -15.381], [8.015, 9.659, -14.508], [4.007, 9.636, -14.517], [4.004, 2.114, -14.534], [8.017, 2.154, -14.318], [2.005, 4.318, -13.854], [6.0, 4.3, -13.844], [2.025, 11.571, -13.354], [5.986, 11.574, -13.351], [6.046, 7.822, -12.976], [1.962, 7.824, -12.972], [8.011, 5.618, -12.417], [8.012, 9.752, -12.096], [4.004, 9.689, -12.098], [3.997, 4.847, -11.988], [3.994, 2.427, -12.047], [0.013, 3.093, -11.077], [5.928, 1.382, -10.209], [2.1, 1.372, -10.201], [-0.0, 11.263, -10.082], [5.945, 7.297, -10.022], [2.068, 7.296, -10.02], [4.017, 11.147, -10.042], [8.016, 6.074, -9.96], [4.006, 5.856, -9.791], [6.002, 2.791, -8.067], [2.019, 2.792, -8.065], [-0.0, 4.239, -8.156], [6.014, 8.528, -7.999], [2.005, 8.529, -7.999], [8.019, 9.939, -8.001], [4.01, 4.216, -7.999], [4.011, 9.912, -7.949], [0.0, 0.0, -6.015], [6.015, 7.088, -6.015], [0.0, 5.671, -6.015], [6.015, 1.418, -6.015], [4.01, 0.0, -6.015], [2.005, 7.088, -6.015], [4.01, 5.671, -6.015], [2.005, 1.418, -6.015], [2.005, 2.835, -4.01], [0.0, 9.924, -4.01], [2.005, 8.506, -4.01], [0.0, 4.253, -4.01], [6.015, 2.835, -4.01], [4.01, 9.924, -4.01], [6.015, 8.506, -4.01], [4.01, 4.253, -4.01], [4.01, 5.671, -2.005], [2.005, 1.418, -2.005], [4.01, 11.341, -2.005], [2.005, 7.088, -2.005], [8.019, 5.671, -2.005], [6.015, 1.418, -2.005], [8.019, 11.341, -2.005], [6.015, 7.088, -2.005], [6.015, 8.506, 0.0], [4.01, 4.253, 0.0], [6.015, 2.835, 0.0], [4.01, 9.924, 0.0], [2.005, 8.506, 0.0], [0.0, 4.253, 0.0], [2.005, 2.835, 0.0], [0.0, 9.924, 0.0], [0.0, 0.0, 2.005], [6.015, 7.088, 2.005], [0.0, 5.671, 2.005], [6.015, 1.418, 2.005], [4.01, 0.0, 2.005], [2.005, 7.088, 2.005], [4.01, 5.671, 2.005], [2.005, 1.418, 2.005], [2.005, 2.835, 4.01], [0.0, 9.924, 4.01], [2.005, 8.506, 4.01], [0.0, 4.253, 4.01], [6.015, 2.835, 4.01], [4.01, 9.924, 4.01], [6.015, 8.506, 4.01], [4.01, 4.253, 4.01], [4.01, 5.671, 6.015], [2.005, 1.418, 6.015], [4.01, 0.0, 6.015], [2.005, 7.088, 6.015], [0.0, 5.671, 6.015], [6.015, 1.418, 6.015], [0.0, 0.0, 6.015], [6.015, 7.088, 6.015], [0.014, 9.897, 8.016], [4.003, 9.885, 8.019], [4.027, 4.283, 8.029], [7.996, 4.261, 8.022], [2.013, 2.885, 8.018], [5.999, 2.832, 8.034], [2.009, 8.452, 8.061], [6.021, 8.47, 8.085], [0.041, 11.436, 9.915], [3.943, 11.349, 9.972], [2.023, 1.499, 10.04], [0.013, 5.559, 10.114], [4.028, 5.56, 10.141], [5.984, 1.374, 10.024], [2.013, 6.998, 10.078], [6.03, 7.066, 10.215], [0.084, 10.079, 11.91], [6.0, 8.881, 11.997], [3.853, 9.993, 12.01], [1.89, 8.419, 12.07], [0.029, 4.142, 12.124], [6.022, 2.721, 12.071], [2.065, 2.801, 12.165], [4.041, 4.231, 12.201], [6.135, 5.83, 13.344], [0.143, 11.311, 14.028], [0.898, 7.162, 14.076], [4.015, 11.328, 14.092], [6.094, 1.391, 14.294], [2.061, 1.513, 14.346], [5.967, 8.444, 14.484], [0.333, 4.892, 15.174], [0.281, 9.096, 15.354], [3.933, 9.174, 15.431], [4.253, 5.072, 15.579], [2.304, 7.11, 16.67], [6.269, 3.304, 16.712], [6.19, 10.83, 16.512], [2.184, 10.99, 16.644], [2.336, 3.278, 16.772], [6.224, 7.05, 16.858], [0.262, 9.112, 17.743], [4.248, 9.182, 17.803], [0.298, 5.218, 17.72], [4.274, 5.179, 17.908], [0.175, 11.3, 18.7], [4.261, 11.421, 18.699], [4.238, 7.196, 19.034], [0.268, 7.156, 19.012], [4.278, 3.149, 19.035], [0.269, 3.198, 18.946], [2.248, 5.216, 19.986], [6.299, 5.222, 19.982], [2.238, 9.122, 20.008], [6.269, 9.1, 20.022], [2.238, 1.587, 20.28], [6.286, 1.601, 20.292], [4.264, 11.03, 21.08], [0.246, 11.008, 21.088], [4.257, 6.798, 21.354], [0.265, 6.833, 21.343], [4.266, 3.691, 21.427], [0.262, 3.66, 21.38], [4.262, 1.569, 22.532], [0.248, 1.588, 22.493], [4.255, 8.984, 22.191], [0.249, 8.978, 22.23], [2.243, 10.959, 23.327], [6.277, 10.955, 23.332], [2.242, 3.366, 23.66], [6.284, 3.368, 23.662], [2.251, 7.238, 23.519], [6.269, 7.234, 23.514]]}}], "notes_on_the_results": {"notes": ["in cell 1 the two interfaces together are rich in the semiconductor's anions, as the search could choose among a face's endings and add atoms; a real contact with fewer to draw on could have another barrier", "in its cell the two crystals have mixed, so the interface isn't abrupt: the barrier there is that of the mixed layer found, and not of the contact's own crystal and face, and the interface energy includes the heat of that reaction, as far as this thin cell and short search let it go", "the search could add or remove atoms at the chemical potentials given, as if from a reservoir, and the interface energy includes what that gained; had the two crystals been their only source, with pure elements left over, the same cells would give 0.76 J/m², or less if those elements reacted in turn", "the learned potential has this contact's own cell up to 6% from r²SCAN's, so its choice of cells, and the strain energy that the interface energy rests on, are less sure", "the calculated gap is 0.2 to 0.4 eV narrower than the measured one"]}, "run_times": ["structure search with the learned potential PET-MAD (167 atoms): 851 s on 16 vCPUs (AMD EPYC).", "r²SCAN relaxation in our DFT code (167 atoms): 4,139 s on 16 vCPUs (AMD EPYC).", "r²SCAN single point in our DFT code (167 atoms): 460 s on 60 vCPUs (AMD EPYC)."]}